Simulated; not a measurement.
{"formula": "Cs3Cr2SnCl9", "space_group": "C2", "property": "band gap", "method": {"name": "HSE06, without phonons or spin–orbit coupling, but for the values that name the coupling", "program": "dft", "known_error": "In our tests on 44 magnetic insulators of 3d metals, HSE06 missed the measured gap, mostly an edge of absorption, by 0.7 eV on average, and was usually too wide."}, "notes": ["That is with the moments along c, and is only an estimate, since a magnet's band edges may be other states in the two methods.", "Coordinates of k are in the reciprocal axes of the conventional cell.", "The remaining notes are on the crystal's structure and ground state.", "r²SCAN+U+rVV10 can choose the wrong magnetic order, or give one to a crystal that really has none.", "With a U, an order of the d orbitals can distort a crystal far more than it really does."], "caution": "The crystal's structure or ground state is in some doubt; see the notes after the results.", "values": {"band_gap_eV": 2.12, "gap_type": "direct", "valence_top_at": "zone-boundary point k = (1, 0, −0.5)", "conduction_bottom_at": "zone-boundary point k = (1, 0, −0.5)", "least_direct_gap_eV": 2.12, "band_gap_with_spin_orbit_eV": 2.12, "sizes_of_the_largest_moments_within_atomic_spheres_μB": {"Cr": 3.45}}, "structure": {"cell": {"a": 12.617, "b": 7.442, "c": 9.093, "beta": 92.01}, "sites": [["Cs", "2a", 0, 0, 0], ["Cs", "4c", 0.1671, 0.4988, 0.6693], ["Cr", "4c", 0.165, 0.5001, 0.153], ["Sn", "2b", 0, 0.0014, 0.5], ["Cl", "2a", 0, 0.5047, 0], ["Cl", "4c", 0.0818, 0.7538, 0.3355], ["Cl", "4c", 0.0904, 0.2756, 0.3046], ["Cl", "4c", 0.179, 0.0009, 0.6848], ["Cl", "4c", 0.2417, 0.7308, 0.008]], "relaxed_in": "r²SCAN+U+rVV10 (U = 1 eV on Cr)", "starting_structure": "a calculated one from the Alexandria database"}, "ground_state": {"method": "r²SCAN+U+rVV10", "program": "dft", "energy_above_hull_meV_per_atom": 21, "band_gap_eV": 0.72, "band_gap_with_spin_orbit_eV": 0.72, "magnetic_order": "ferromagnetic", "kind_of_order_is_decided_in_this_method": false}, "notes_on_the_results": {"notes": ["Both edges belong to the majority spin.", "The conduction bands are as low at a point near k = (1, 0.33, −0.5), to within 0.01 eV.", "Spin–orbit coupling doesn't change the gap in r²SCAN+U+rVV10 on this structure, and so is taken not to change HSE06's.", "The remaining notes are on the crystal's structure and ground state.", "The crystal's relaxation began in space group P-3m1 with 15 atoms in the primitive cell, and didn't keep that symmetry.", "The magnetic order is undecided, since the lowest states are too close to rank with confidence."]}, "run_times": {"this_property": ["HSE06 single point with band energies (15 atoms, 18 k-points, bands at 6 k-points, spin-polarised): 1.9 min on 16 vCPUs (Intel Xeon)."]}}